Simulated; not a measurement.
{"formula": "Rb2Fe2Cl7", "space_group": "C2/m", "property": "altermagnetism and spin splitting", "method": {"name": "r²SCAN+U+rVV10 (U = 2.5 eV on Fe)", "program": "dft", "known_error": "Its classing of a given order agreed with a second analysis for all 137 antiferromagnets in our tests, so it is as sure as the calculated order and structure."}, "notes": ["These values belong to the calculated collinear order, which may well not be the real one, and another order would have others.", "The remaining notes are on the crystal's structure and ground state.", "In our tests on five chlorides and bromides, the gap in r²SCAN with a U was up to 1.5 eV too narrow.", "r²SCAN+U+rVV10 can choose the wrong magnetic order, or give one to a crystal that really has none."], "caution": "The crystal's structure or ground state is in some doubt; see the notes after the results.", "values": {"is_altermagnet": false, "largest_spin_moment_within_a_sphere_μB": 3.71}, "structure": {"cell": {"a": 9.656, "b": 11.035, "c": 6.69, "beta": 97.76}, "sites": [["Rb", "4g", 0, 0.253, 0], ["Fe", "4i", 0.2455, 0, 0.4713], ["Cl", "2c", 0, 0, 0.5], ["Cl", "4i", 0.342, 0, 0.7926], ["Cl", "8j", 0.2782, 0.1644, 0.2894]], "relaxed_in": "r²SCAN+U+rVV10 (U = 2.5 eV on Fe)", "starting_structure": "a calculated one from the Alexandria database"}, "ground_state": {"method": "r²SCAN+U+rVV10", "program": "dft", "energy_above_hull_meV_per_atom": 104, "magnetic_order": "antiferromagnetic", "kind_of_order_is_decided_in_this_method": false}, "notes_on_the_results": {"notes": ["In the calculated order, spins are parallel out to 5.53 Å, and opposed in all of the Fe–Fe pairs at 6.69 Å and in none at 7.33 Å. The real crystal's pattern can be another.", "It isn't an altermagnet, since a translation takes one spin's atoms to the other's, which makes the two spins' bands the same at every k-point. None of the orders that were searched is one.", "The remaining notes are on the crystal's structure and ground state.", "The crystal's relaxation moved far from the starting structure.", "The magnetic order is undecided, since the lowest states are too close to rank with confidence."]}}